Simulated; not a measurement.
{"formula": "ScVTe2O8", "space_group": "P2_1/c", "property": "point defect", "of": {"defect": "Ho on Te's site", "site": ["Te", "4e", 0.2059, 0.6551, 0.0663]}, "method": {"name": "r²SCAN+rVV10 supercell at one k-point, searched from several starting structures in PBEsol, corrected for its size, and set against HSE06's band edges, with the 4f electrons of Ho held in the core, as many as Ho³⁺ has", "program": "VASP 6.6.1, with our DFT code for the band edges and the permittivity, and pydefect 0.10.1 for the correction", "known_error": "This sort of defect wasn't checked systematically, but donors' levels deeper than 0.1 eV were 0.4 eV from measured ones on average, and anion vacancies' 0.6 eV; any level at which the 4f shell of Ho gains or loses an electron is missing, and so is any charge that needs one; formation energies were 0.5 eV off for Schottky and Frenkel pairs, nearly all in halides, and a like calculation of neutral oxygen vacancies was 0.8 eV off."}, "notes": ["Charges from +3 to −1 were calculated, in a supercell of 96 atoms whose images lie 9.3 Å apart. There, at one mean-value k-point, away from Γ, VASP relaxed 15 defect structures with PBEsol, and then, with r²SCAN+rVV10, the best at each charge that the defect held. A relaxation stops, often at its first step in the second functional, once it is predicted to gain under 4 meV more in the first or 8 meV in the second, and that gain is counted. One that runs out of steps may have up to 50 meV left. The size correction (after Kumagai and Oba) uses a static permittivity of 14 to 26 by axis. Of two sites it is on the one that is lowest at a charge of −1, by 0.02 eV in PBEsol. Its other charges were started only there, and on another site its levels may differ.", "This Ho has no valence electron left to give once the defect's charge is −1, so at +1 the further holes are on the host's atoms. Only the nearest neighbours are listed, so longer bonds may be left out.", "The remaining notes are on the crystal's structure and ground state.", "In our tests on thirteen oxides of pentavalent V, the gap in r²SCAN was from 13% narrower than the measured one to 30% wider, and more often wider."], "caution": "Some of these results are doubtful; see the notes after them.", "values": {"stable_charges": null, "transition_levels": null, "formation_energy_with_fermi_level_at_valence_band_top_eV": null, "formation_energy_with_fermi_level_in_mid_gap_eV": null}, "structure": {"cell": {"a": 7.786, "b": 5.072, "c": 17.851, "beta": 112.03}, "sites": [["Sc", "4e", 0.0205, 0.2278, 0.1745], ["V", "4e", 0.2891, 0.2091, 0.4273], ["Te", "4e", 0.2059, 0.6551, 0.0663], ["Te", "4e", 0.3505, 0.7389, 0.2798], ["O", "4e", 0.0309, 0.0986, 0.5708], ["O", "4e", 0.1043, 0.0877, 0.904], ["O", "4e", 0.1152, 0.5641, 0.2521], ["O", "4e", 0.2426, 0.5656, 0.8614], ["O", "4e", 0.2621, 0.0359, 0.2156], ["O", "4e", 0.3424, 0.0926, 0.5295], ["O", "4e", 0.3633, 0.5705, 0.1763], ["O", "4e", 0.46, 0.1262, 0.919]], "relaxed_in": "r²SCAN+rVV10", "starting_structure": "a calculated one from the Materials Project"}, "ground_state": {"method": "r²SCAN+rVV10", "program": "our DFT code", "energy_above_hull_meV_per_atom": 0, "magnetic_order": "none"}, "notes_on_the_results": {"notes": ["The band edges are HSE06's, by our DFT code, 4.0 eV apart. Aligned by the mean electrostatic potential, HSE06's valence-band top lies 0.52 eV below r²SCAN+rVV10's, and its conduction-band bottom 0.50 eV above r²SCAN+rVV10's, whose gap is 2.97 eV with the supercell's settings. These values leave out spin–orbit coupling, which hardly changes the ground state's gap. Unless it is said below, a deep level stays put while those edges move, so its depth changes by that edge's shift.", "The defect's levels aren't settled, since at a charge of +3 and +1 the whole cell rearranged. Started from the same rearrangement, the perfect supercell gains nothing that matters in PBEsol, so the rearrangement is the defect's own, and reaches too far for this cell.", "The study goes on without counting those runs of the defect, so none of the numbers below is settled. That leaves no calculated state at a charge of +3, though one there may be stable. It may lie far lower, so any formation energy below may be far too high, and any charge beyond those that were calculated is a guess. As the Fermi level rises through the gap, the defect's charge goes from +1 to 0, then −1. (+1/0) isn't settled: it comes out 0.30 eV above the valence-band top and 3.70 eV below the conduction-band bottom, but would move towards the trapped hole's level by as much as that one is too deep. The crossing (+1/−1) doesn't depend on that, and lies 0.70 eV above the valence-band top. (0/−1) lies 1.11 eV above the valence-band top and 2.89 eV below the conduction-band bottom: its hole traps itself on and around one Te (one with 5 O neighbours). That comes from the closed shell's own orbital, counted from the band edge, which avoids the self-interaction that spreads such a carrier. This level moves with that edge, so HSE06's shift is no part of its depth. In our tests a carrier that spreads this far over its neighbours came out 0.2 to 0.3 eV too deep in a cell of the usual size. A missing state could only deepen the acceptor level.", "At a charge of −1, it has 7 O at 2.19 to 2.55 Å, where Te had 4 O at 1.90 to 2.47 Å, and lies 0.3 Å off the site. At a charge of +1, it has 7 O at 2.24 to 2.50 Å, where Te had 4 O at 1.90 to 2.47 Å, and lies 0.5 Å off the site, and one O atom has moved 1.1 Å off its site, and two O have formed a bond of 1.48 Å. At a charge of 0 the defect has the trapped hole. 27% of its orbital is on one Te, with 46% in all on four O nearby. The Te's 5 bonds to O, of 1.87 to 2.38 Å, change by between −0.31 and +0.02 Å. Another bond of 1.93 Å, between one O and one Te, lengthens by 0.21 Å.", "Formation energy, not settled: 2.04 eV with the Fermi level in mid-gap (2.63 eV at the valence-band top and 0.04 eV at the conduction-band bottom), under the conditions of growth that favour the defect most, with chemical potentials, counted from the elements at 0 K, of −9.24 eV for Ho and −0.86 eV for Te, in equilibrium with solid TeO₂ from the Materials Project, solid HoVO₄ from the Materials Project and solid Sc₂TeO₆ from the Materials Project.", "At a charge of 0 the defect can capture an electron from the conduction-band bottom, which frees 2.89 eV. Its luminescence isn't settled, since its levels aren't, so these numbers are only for information. The atoms then move, by 4.1 amu^½ Å in mass-weighted distance, and give 0.95 eV to phonons, so the emission peaks at 1.94 eV. Of that relaxation, 0.20 eV is the correction for the cell's size, mostly for the ions' polarisation beyond it. The motion and its forces are only those within the cell. By the forces that set off that motion, the phonons' mean energy is 66 meV, and so the Huang–Rhys factor is 14. That makes the band 0.59 eV wide at half its height in the cold, and 0.64 eV at 300 K. The two states' parabolas cross 0.99 eV up, which is the classical barrier to capture without light. Any error in HSE06's gap passes into these energies.", "At a charge of +3 and +1 at least one starting structure didn't settle, or rearranged the whole cell, and is left out. The 4f electrons of Ho are held in the core, so any band edge, level or trapping that they would bring is left out.", "These further numbers aren't settled. States at a charge of +3 and +1 aren't counted, since the whole cell rearranged. If they are counted, then by r²SCAN+rVV10's own states, at +3, +2, +1, 0 and −1, without the trapped one, (+3/−1) lies 1.51 eV above the valence-band top, and the uncounted state at a charge of +1 misses being stable by 0.11 eV."]}, "run_times": {"this_property": ["Our DFT code, r²SCAN single point, 2 runs (48 atoms): 14 s (18 k-points) and 27 s (70 k-points) on 16 vCPUs (AMD EPYC).", "Our DFT code, r²SCAN single point with band energies, 3 runs (48 atoms, 18 k-points): from 30 s (bands at 42 k-points) to 32 s (bands at 33 k-points) on 16 vCPUs (AMD EPYC), summing to 92 s.", "Our DFT code, HSE06 single point with band energies (48 atoms, 8 k-points, bands at 4 k-points): 4.1 min on 16 vCPUs (AMD EPYC).", "Our DFT code, r²SCAN single point with band energies (48 atoms, 32 k-points, bands at 4 k-points): 28 s on 16 vCPUs (Intel Xeon).", "Our DFT code, r²SCAN DFPT Γ-point phonons, permittivity and Born charges with their ground state (48 atoms, 18 k-points, further k-points of its own for the field's response): 5.2 min on 16 vCPUs (Intel Xeon).", "pydefect, finite-size charge corrections, 26 runs: 2 to 8 s each on 4 vCPUs (AMD EPYC), summing to 96 s.", "Its runs, timed or not, include those on the perfect crystal, and any on an element, but not those behind its hull of competing phases."]}}